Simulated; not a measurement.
{"material": "amorphous Si₀.₆La₀.₄O₁.₈ on InGaAs₂", "family": "amorphous insulators on silicon, germanium and other cubic channels", "design": {"channel": "InGaAs2", "host": "Si", "guest": "La", "share": 0.4, "nitrogen": 0}, "what": "one periodic stack of amorphous Si₀.₆La₀.₄O₁.₈ and InGaAs₂(001), with two interfaces", "formula": "Ga24In24La20As40O102Si30", "method": "A stack is periodic, with two abrupt interfaces on InGaAs₂(001), and has no native oxide, interlayer, hydrogen or fixed charge. Both of the channel's faces end in Ga and In. The insulator has just enough extra anions to take the electrons of the faces' cut bonds. The channel is an unstrained, ordered cell of eight atoms, and not a random alloy. The insulator was melted and quenched between the faces by the learned potential PET-MAD, with every mass set to 25 u, under restraints that keep the channel whole, its back bonds free of anions, the anions apart and the film unpolarised. Then r²SCAN relaxed it for up to about eight steps at one k-point, with the channel's inner planes held, and lined up the two sides by the potentials at their atoms. The insulator's edges are medians over 6 cells of the glass alone, which PET-MAD quenched and r²SCAN relaxed. They are from PBE0 with 1/ε∞ of exact exchange, in one snapshot of PET-MAD's zero-point and 300 K vibrations. The channel's edges are HSE06's at r²SCAN's lattice, with the valence edge raised as spin–orbit coupling raises r²SCAN's. The code is our DFT code, but for the channel's lattice and spin–orbit shift and the glass's ε∞, which are VASP's.", "check_against_measurements": {"summary": "This method failed its check, against internal photoemission from one group on 12 channels and photoemission from seven groups on silicon. Between channels, a change in the insulator's conduction edge over the channel's valence edge was 0.68 eV off (root mean square), where 0.5 was allowed and predicting no change gives 0.70. A change of insulator was 0.69 eV off for electrons, against 0.64, and 0.87 for holes, against 0.92. Without silica, both were about twice as far off as predicting no change. Against internal photoemission, the conduction edges of insulators other than silica lay 0.5 eV too low on silicon, on average, and 0.5 eV too high on germanium. Barriers for holes were 0.7 eV too high on average, and Al₂O₃'s and HfO₂'s on silicon 0.9 to 2.3 eV too high. Nine of the alloy channels weren't compared, SiGe among them. The channel's gap, which the barrier for electrons subtracts, is unchecked, as are the density, the permittivity and the bonds.", "properties": {}}, "caveats": ["The potential feels no long-range field, and it sets where the ions near the interface end up, and so the interface's dipole. Melting eight pairs again in r²SCAN moved their mean barriers by up to 0.7 eV, and the standard errors leave that out.", "A stack has a gap if r²SCAN gives it over 0.3 eV at its one k-point. The others are averaged in, and the mean is unsound if they are the majority.", "By our own rule, a cell is partly crystallised if its cations' strongest Bragg peak is over half a perfect crystal's. Glassy ones have 0.15 to 0.4 of it, and some lie between.", "The hybrid's gaps of these glasses can miss those of real films by about 2 eV either way. Silica's is 9.9 eV against a measured 8.9 (Afanas'ev and Stesmans, 2000)."], "this_stack": {"electron_barrier_ev": 4.087, "hole_barrier_ev": 2.747, "r2scan_gap_at_one_k_point_ev": 1.265}, "mean_of_all_stacks": {"electron_barrier_ev": 3.786, "hole_barrier_ev": 3.048, "percent_with_a_gap": 100.0}, "partly_crystallised": false, "strongest_bragg_peak_of_the_cations": 0.181, "mean_atom_of_the_channel_faces": {"bonds_to_insulator_anions": 1.938, "bonds_to_insulator_cations": 0.062, "bonds_along_the_face": 0.0, "share_with_under_four_bonds": 0.125}, "largest_force_left_ev_angstrom": 0.197, "quench_ps": 13.8, "structure_from_learned_potential": {"lattice_angstrom": [[11.782, 0.0, 0.0], [0.0, 11.782, 0.0], [0.0, 0.0, 32.728]], "sites_fractional": [["Ga", 0.012, 0.0213, 0.4544], ["In", 0.2165, 0.226, 0.4496], ["Ga", 0.9979, 0.495, 0.4355], ["In", 0.262, 0.7723, 0.4399], ["Ga", 0.4728, 0.985, 0.4491], ["In", 0.7849, 0.2635, 0.4569], ["Ga", 0.5151, 0.5002, 0.4495], ["In", 0.6936, 0.7544, 0.4725], ["As", 0.1162, 0.3623, 0.3988], ["As", 0.3842, 0.1341, 0.4075], ["As", 0.1017, 0.8805, 0.4047], ["As", 0.3898, 0.6212, 0.4053], ["As", 0.6297, 0.3705, 0.4077], ["As", 0.888, 0.1271, 0.4071], ["As", 0.6131, 0.8717, 0.4102], ["As", 0.871, 0.6416, 0.4084], ["Ga", 0.9958, 0.2458, 0.3572], ["In", 0.2499, 0.0026, 0.3612], ["Ga", 0.9916, 0.746, 0.3606], ["In", 0.2517, 0.4994, 0.3595], ["Ga", 0.5037, 0.2546, 0.3614], ["In", 0.7495, 0.9979, 0.3623], ["Ga", 0.5026, 0.7485, 0.3602], ["In", 0.7557, 0.5055, 0.3613], ["As", 0.1151, 0.125, 0.315], ["As", 0.385, 0.375, 0.315], ["As", 0.1151, 0.625, 0.315], ["As", 0.385, 0.875, 0.315], ["As", 0.6151, 0.125, 0.315], ["As", 0.885, 0.375, 0.315], ["As", 0.6151, 0.625, 0.315], ["As", 0.885, 0.875, 0.315], ["Ga", 0.0, 0.0, 0.27], ["In", 0.25, 0.25, 0.27], ["Ga", 0.0, 0.5, 0.27], ["In", 0.25, 0.75, 0.27], ["Ga", 0.5, 0.0, 0.27], ["In", 0.75, 0.25, 0.27], ["Ga", 0.5, 0.5, 0.27], ["In", 0.75, 0.75, 0.27], ["As", 0.1151, 0.375, 0.225], ["As", 0.385, 0.125, 0.225], ["As", 0.1151, 0.875, 0.225], ["As", 0.385, 0.625, 0.225], ["As", 0.6151, 0.375, 0.225], ["As", 0.885, 0.125, 0.225], ["As", 0.6151, 0.875, 0.225], ["As", 0.885, 0.625, 0.225], ["Ga", 0.0, 0.25, 0.18], ["In", 0.25, 0.0, 0.18], ["Ga", 0.0, 0.75, 0.18], ["In", 0.25, 0.5, 0.18], ["Ga", 0.5, 0.25, 0.18], ["In", 0.75, 0.0, 0.18], ["Ga", 0.5, 0.75, 0.18], ["In", 0.75, 0.5, 0.18], ["As", 0.1151, 0.125, 0.135], ["As", 0.385, 0.375, 0.135], ["As", 0.1151, 0.625, 0.135], ["As", 0.385, 0.875, 0.135], ["As", 0.6151, 0.125, 0.135], ["As", 0.885, 0.375, 0.135], ["As", 0.6151, 0.625, 0.135], ["As", 0.885, 0.875, 0.135], ["Ga", 0.0009, 0.0016, 0.0945], ["In", 0.2508, 0.25, 0.0874], ["Ga", 0.004, 0.5091, 0.0898], ["In", 0.2519, 0.7479, 0.0872], ["Ga", 0.4958, 0.9989, 0.0889], ["In", 0.7434, 0.2551, 0.0939], ["Ga", 0.5005, 0.5003, 0.0912], ["In", 0.7467, 0.7498, 0.0875], ["As", 0.121, 0.3872, 0.0451], ["As", 0.3897, 0.127, 0.0387], ["As", 0.1141, 0.8919, 0.0477], ["As", 0.3898, 0.614, 0.0437], ["As", 0.6224, 0.3838, 0.0481], ["As", 0.8836, 0.1273, 0.0562], ["As", 0.6042, 0.8743, 0.0441], ["As", 0.892, 0.633, 0.0436], ["Ga", 0.9624, 0.2798, 0.015], ["In", 0.2511, 0.9955, 0.9954], ["Ga", 0.966, 0.8029, 0.0054], ["In", 0.2565, 0.4982, 0.9938], ["Ga", 0.5511, 0.2331, 0.0036], ["In", 0.7464, 0.0145, 0.0104], ["Ga", 0.5247, 0.7174, 0.9999], ["In", 0.8115, 0.4446, 0.0101], ["O", 0.5481, 0.5224, 0.7643], ["Si", 0.2191, 0.2257, 0.6926], ["La", 0.5643, 0.5839, 0.699], ["O", 0.0466, 0.3107, 0.9037], ["Si", 0.665, 0.5826, 0.6011], ["La", 0.6319, 0.008, 0.7486], ["La", 0.332, 0.4793, 0.6227], ["O", 0.5685, 0.7875, 0.6606], ["O", 0.8227, 0.6943, 0.5089], ["O", 0.4413, 0.3997, 0.4855], ["La", 0.6236, 0.3353, 0.7726], ["O", 0.0689, 0.148, 0.829], ["O", 0.0719, 0.0689, 0.7518], ["O", 0.87, 0.2264, 0.6692], ["O", 0.515, 0.3202, 0.9569], ["Si", 0.7205, 0.6199, 0.9481], ["O", 0.7944, 0.1664, 0.7429], ["O", 0.2295, 0.3229, 0.5034], ["O", 0.4975, 0.1949, 0.7388], ["O", 0.2549, 0.8653, 0.9566], ["La", 0.5108, 0.244, 0.6637], ["O", 0.6195, 0.6031, 0.9136], ["La", 0.1489, 0.2395, 0.5684], ["O", 0.1269, 0.7815, 0.647], ["Si", 0.5214, 0.7029, 0.9047], ["Si", 0.0373, 0.5026, 0.5722], ["O", 0.0714, 0.6013, 0.5373], ["La", 0.468, 0.6878, 0.8007], ["O", 0.3017, 0.1232, 0.5578], ["O", 0.1959, 0.6469, 0.9729], ["O", 0.5941, 0.0074, 0.5763], ["O", 0.0403, 0.7956, 0.9551], ["O", 0.9761, 0.7612, 0.708], ["O", 0.0759, 0.4047, 0.8265], ["Si", 0.8077, 0.4534, 0.8249], ["O", 0.3409, 0.0767, 0.7832], ["O", 0.6137, 0.2479, 0.6011], ["O", 0.0552, 0.9362, 0.5566], ["O", 0.3546, 0.9003, 0.4685], ["O", 0.2157, 0.0879, 0.689], ["O", 0.6832, 0.098, 0.6767], ["O", 0.5239, 0.0331, 0.5016], ["La", 0.6612, 0.3724, 0.9042], ["O", 0.9727, 0.715, 0.8598], ["La", 0.9756, 0.229, 0.7712], ["O", 0.8977, 0.4039, 0.4651], ["O", 0.3741, 0.1726, 0.9255], ["O", 0.224, 0.736, 0.503], ["Si", 0.3988, 0.3089, 0.9305], ["O", 0.342, 0.8338, 0.6587], ["O", 0.8124, 0.7104, 0.9349], ["La", 0.9241, 0.7608, 0.564], ["O", 0.0158, 0.2879, 0.6201], ["O", 0.2917, 0.6941, 0.5945], ["Si", 0.0913, 0.6487, 0.8706], ["O", 0.9454, 0.4163, 0.5525], ["O", 0.1664, 0.1284, 0.926], ["Si", 0.723, 0.1167, 0.8462], ["Si", 0.2738, 0.1302, 0.8932], ["La", 0.7055, 0.9078, 0.6275], ["O", 0.4671, 0.7332, 0.9488], ["O", 0.1699, 0.7306, 0.8973], ["O", 0.9554, 0.1456, 0.5554], ["O", 0.2929, 0.4499, 0.8325], ["O", 0.2641, 0.2416, 0.8629], ["Si", 0.7579, 0.2004, 0.6968], ["O", 0.9036, 0.8151, 0.6376], ["O", 0.2811, 0.2813, 0.6539], ["O", 0.298, 0.7737, 0.794], ["La", 0.874, 0.5947, 0.6641], ["O", 0.596, 0.8583, 0.8068], ["O", 0.1352, 0.0921, 0.4798], ["La", 0.8928, 0.8705, 0.9114], ["O", 0.6006, 0.8236, 0.5226], ["O", 0.1845, 0.8934, 0.733], ["Si", 0.1779, 0.4916, 0.8087], ["Si", 0.0183, 0.4114, 0.8726], ["O", 0.7128, 0.2032, 0.8834], ["Si", 0.8728, 0.7141, 0.8247], ["La", 0.2054, 0.9585, 0.8081], ["Si", 0.6594, 0.864, 0.8496], ["O", 0.4891, 0.955, 0.7056], ["O", 0.6394, 0.1393, 0.8087], ["O", 0.2882, 0.5374, 0.5187], ["La", 0.818, 0.28, 0.583], ["O", 0.9999, 0.9408, 0.8509], ["O", 0.7773, 0.6663, 0.7226], ["Si", 0.2593, 0.7362, 0.6396], ["O", 0.2698, 0.6245, 0.6693], ["La", 0.2192, 0.701, 0.7367], ["Si", 0.9744, 0.0736, 0.8509], ["Si", 0.0115, 0.837, 0.6662], ["Si", 0.1273, 0.0046, 0.7133], ["O", 0.444, 0.6583, 0.8687], ["Si", 0.1738, 0.7585, 0.9466], ["O", 0.3798, 0.3654, 0.5609], ["O", 0.9049, 0.7698, 0.7818], ["O", 0.6619, 0.6457, 0.9925], ["O", 0.9557, 0.1028, 0.9006], ["O", 0.5282, 0.5939, 0.5929], ["Si", 0.4592, 0.8332, 0.6869], ["O", 0.5909, 0.8167, 0.8888], ["O", 0.1542, 0.4423, 0.5857], ["O", 0.1235, 0.5672, 0.4609], ["O", 0.8319, 0.3739, 0.7865], ["O", 0.299, 0.3826, 0.9497], ["O", 0.4154, 0.2844, 0.8034], ["O", 0.6653, 0.1484, 0.9851], ["O", 0.0023, 0.1938, 0.9717], ["Si", 0.8512, 0.7766, 0.735], ["O", 0.6754, 0.3121, 0.7001], ["O", 0.839, 0.9506, 0.5715], ["O", 0.2811, 0.2551, 0.7366], ["La", 0.4379, 0.6928, 0.5416], ["O", 0.7107, 0.9858, 0.8649], ["O", 0.6925, 0.5406, 0.6479], ["Si", 0.0412, 0.1875, 0.9256], ["O", 0.9508, 0.4301, 0.6833], ["O", 0.4407, 0.3532, 0.8836], ["O", 0.7848, 0.8918, 0.7267], ["O", 0.7691, 0.4888, 0.9506], ["O", 0.8559, 0.1154, 0.8284], ["O", 0.7768, 0.7868, 0.8486], ["O", 0.0605, 0.5294, 0.8935], ["O", 0.8642, 0.9071, 0.9836], ["O", 0.0318, 0.9667, 0.6793], ["Si", 0.9409, 0.0116, 0.5451], ["O", 0.1897, 0.51, 0.7615], ["Si", 0.3796, 0.1937, 0.7646], ["La", 0.2439, 0.9605, 0.5291], ["O", 0.4172, 0.8847, 0.5545], ["Si", 0.5382, 0.9383, 0.5389], ["O", 0.2846, 0.0146, 0.8701], ["O", 0.4676, 0.4303, 0.6686], ["O", 0.6766, 0.4355, 0.8377], ["O", 0.0841, 0.2643, 0.699], ["O", 0.4375, 0.7355, 0.7231], ["Si", 0.3339, 0.4047, 0.5163], ["La", 0.5235, 0.2117, 0.5451], ["O", 0.5929, 0.5984, 0.4848], ["O", 0.7212, 0.4814, 0.5736], ["O", 0.836, 0.5854, 0.8177], ["O", 0.8814, 0.413, 0.8657], ["La", 0.7785, 0.5029, 0.508], ["O", 0.9165, 0.9836, 0.4964], ["O", 0.977, 0.5887, 0.604], ["Si", 0.3531, 0.3317, 0.8443], ["Si", 0.1722, 0.6084, 0.5038], ["Si", 0.9848, 0.3081, 0.6666], ["O", 0.721, 0.2799, 0.5165], ["O", 0.1469, 0.6167, 0.8275], ["O", 0.735, 0.7035, 0.5971]]}, "structure_after_r2scan": {"lattice_angstrom": [[11.782, 0.0, 0.0], [0.0, 11.782, 0.0], [0.0, 0.0, 32.728]], "sites_fractional": [["Ga", 0.0075, 0.0227, 0.4516], ["In", 0.2166, 0.2262, 0.449], ["Ga", 0.9974, 0.4954, 0.4336], ["In", 0.2586, 0.7672, 0.4381], ["Ga", 0.4707, 0.9847, 0.4458], ["In", 0.7825, 0.2609, 0.4538], ["Ga", 0.513, 0.4964, 0.448], ["In", 0.692, 0.7513, 0.47], ["As", 0.1164, 0.3619, 0.3981], ["As", 0.3836, 0.1368, 0.4058], ["As", 0.0978, 0.8772, 0.4038], ["As", 0.3904, 0.6204, 0.4042], ["As", 0.6264, 0.3674, 0.4057], ["As", 0.8871, 0.1281, 0.4038], ["As", 0.6119, 0.8698, 0.4082], ["As", 0.8717, 0.6433, 0.4068], ["Ga", 0.9961, 0.2467, 0.3565], ["In", 0.2479, 0.001, 0.3623], ["Ga", 0.9919, 0.7455, 0.3596], ["In", 0.2513, 0.4993, 0.3597], ["Ga", 0.5028, 0.2543, 0.3604], ["In", 0.748, 0.9964, 0.362], ["Ga", 0.5017, 0.7482, 0.3598], ["In", 0.7549, 0.505, 0.3617], ["As", 0.1151, 0.125, 0.315], ["As", 0.385, 0.375, 0.315], ["As", 0.1151, 0.625, 0.315], ["As", 0.385, 0.875, 0.315], ["As", 0.6151, 0.125, 0.315], ["As", 0.885, 0.375, 0.315], ["As", 0.6151, 0.625, 0.315], ["As", 0.885, 0.875, 0.315], ["Ga", 0.0, 0.0, 0.27], ["In", 0.25, 0.25, 0.27], ["Ga", 0.0, 0.5, 0.27], ["In", 0.25, 0.75, 0.27], ["Ga", 0.5, 0.0, 0.27], ["In", 0.75, 0.25, 0.27], ["Ga", 0.5, 0.5, 0.27], ["In", 0.75, 0.75, 0.27], ["As", 0.1151, 0.375, 0.225], ["As", 0.385, 0.125, 0.225], ["As", 0.1151, 0.875, 0.225], ["As", 0.385, 0.625, 0.225], ["As", 0.6151, 0.375, 0.225], ["As", 0.885, 0.125, 0.225], ["As", 0.6151, 0.875, 0.225], ["As", 0.885, 0.625, 0.225], ["Ga", 0.0, 0.25, 0.18], ["In", 0.25, 0.0, 0.18], ["Ga", 0.0, 0.75, 0.18], ["In", 0.25, 0.5, 0.18], ["Ga", 0.5, 0.25, 0.18], ["In", 0.75, 0.0, 0.18], ["Ga", 0.5, 0.75, 0.18], ["In", 0.75, 0.5, 0.18], ["As", 0.1151, 0.125, 0.135], ["As", 0.385, 0.375, 0.135], ["As", 0.1151, 0.625, 0.135], ["As", 0.385, 0.875, 0.135], ["As", 0.6151, 0.125, 0.135], ["As", 0.885, 0.375, 0.135], ["As", 0.6151, 0.625, 0.135], ["As", 0.885, 0.875, 0.135], ["Ga", 0.0048, 0.997, 0.0941], ["In", 0.2543, 0.2466, 0.0875], ["Ga", 0.0059, 0.5017, 0.0902], ["In", 0.2538, 0.7447, 0.0874], ["Ga", 0.4986, 0.996, 0.0881], ["In", 0.7482, 0.2519, 0.0936], ["Ga", 0.4998, 0.4991, 0.0909], ["In", 0.75, 0.7494, 0.0886], ["As", 0.1251, 0.3858, 0.0414], ["As", 0.3901, 0.1198, 0.0366], ["As", 0.1134, 0.8847, 0.0454], ["As", 0.3897, 0.6102, 0.0414], ["As", 0.6115, 0.3661, 0.0474], ["As", 0.8803, 0.1157, 0.0541], ["As", 0.6077, 0.8687, 0.0423], ["As", 0.9034, 0.6367, 0.0441], ["Ga", 0.0029, 0.2379, 0.0175], ["In", 0.2586, 0.9791, 0.9935], ["Ga", 0.967, 0.805, 0.9993], ["In", 0.2636, 0.4966, 0.9875], ["Ga", 0.5458, 0.2201, 0.9973], ["In", 0.7438, 0.0087, 0.0046], ["Ga", 0.5262, 0.7134, 0.9975], ["In", 0.7604, 0.4941, 0.0151], ["O", 0.551, 0.5069, 0.759], ["Si", 0.2169, 0.2038, 0.6846], ["La", 0.5722, 0.5709, 0.694], ["O", 0.0461, 0.3074, 0.8988], ["Si", 0.6675, 0.5769, 0.598], ["La", 0.625, 0.993, 0.7453], ["La", 0.33, 0.4742, 0.6208], ["O", 0.5569, 0.7739, 0.6563], ["O", 0.8271, 0.696, 0.5039], ["O", 0.4342, 0.3948, 0.482], ["La", 0.6215, 0.3221, 0.768], ["O", 0.0621, 0.1468, 0.8241], ["O", 0.0718, 0.0627, 0.7477], ["O", 0.8648, 0.1953, 0.6616], ["O", 0.5118, 0.3124, 0.9519], ["Si", 0.7276, 0.6116, 0.9426], ["O", 0.7902, 0.1505, 0.7375], ["O", 0.2225, 0.3234, 0.5021], ["O", 0.4968, 0.1801, 0.7339], ["O", 0.2613, 0.8555, 0.9518], ["La", 0.509, 0.2316, 0.6588], ["O", 0.6269, 0.5939, 0.9088], ["La", 0.1539, 0.237, 0.5711], ["O", 0.1136, 0.7797, 0.638], ["Si", 0.5237, 0.6906, 0.9015], ["Si", 0.0331, 0.4974, 0.5706], ["O", 0.0715, 0.6025, 0.5379], ["La", 0.4662, 0.6708, 0.7973], ["O", 0.2952, 0.1224, 0.5515], ["O", 0.1896, 0.6405, 0.9683], ["O", 0.5902, 0.9991, 0.5731], ["O", 0.0431, 0.7976, 0.9499], ["O", 0.9714, 0.7464, 0.7028], ["O", 0.067, 0.3998, 0.8223], ["Si", 0.8014, 0.444, 0.8219], ["O", 0.3329, 0.0685, 0.777], ["O", 0.6119, 0.2406, 0.5968], ["O", 0.0491, 0.927, 0.5481], ["O", 0.3476, 0.9036, 0.4617], ["O", 0.215, 0.0658, 0.6836], ["O", 0.6738, 0.0785, 0.6722], ["O", 0.5191, 0.0312, 0.4983], ["La", 0.6652, 0.3605, 0.9017], ["O", 0.9745, 0.7125, 0.8536], ["La", 0.9675, 0.2224, 0.7654], ["O", 0.8903, 0.4036, 0.459], ["O", 0.3668, 0.1667, 0.9216], ["O", 0.2232, 0.7357, 0.5008], ["Si", 0.3961, 0.3024, 0.9248], ["O", 0.3282, 0.8158, 0.6592], ["O", 0.8204, 0.7017, 0.9312], ["La", 0.9196, 0.7578, 0.5631], ["O", 0.9886, 0.3248, 0.6199], ["O", 0.2903, 0.6839, 0.5929], ["Si", 0.0901, 0.6429, 0.8658], ["O", 0.9447, 0.4166, 0.5462], ["O", 0.1575, 0.127, 0.9232], ["Si", 0.7171, 0.1059, 0.8414], ["Si", 0.2651, 0.1241, 0.8901], ["La", 0.6987, 0.8969, 0.6251], ["O", 0.4702, 0.7163, 0.946], ["O", 0.1701, 0.7235, 0.8926], ["O", 0.9632, 0.1414, 0.5573], ["O", 0.2869, 0.4386, 0.8271], ["O", 0.2586, 0.2318, 0.8579], ["Si", 0.753, 0.1793, 0.6912], ["O", 0.8906, 0.8108, 0.6343], ["O", 0.2707, 0.2584, 0.6436], ["O", 0.3017, 0.765, 0.7902], ["La", 0.8947, 0.5572, 0.6689], ["O", 0.593, 0.842, 0.8034], ["O", 0.1354, 0.0876, 0.4741], ["La", 0.8928, 0.8668, 0.9048], ["O", 0.5923, 0.8204, 0.517], ["O", 0.173, 0.8784, 0.7303], ["Si", 0.1711, 0.4819, 0.8043], ["Si", 0.0121, 0.4072, 0.8685], ["O", 0.7037, 0.1917, 0.8787], ["Si", 0.8708, 0.7042, 0.8202], ["La", 0.2044, 0.9493, 0.8041], ["Si", 0.6568, 0.851, 0.8462], ["O", 0.4792, 0.9326, 0.7057], ["O", 0.6329, 0.1262, 0.8041], ["O", 0.2878, 0.537, 0.5161], ["La", 0.8142, 0.2781, 0.5793], ["O", 0.9941, 0.9384, 0.8462], ["O", 0.7786, 0.6471, 0.7185], ["Si", 0.2436, 0.7252, 0.6366], ["O", 0.238, 0.6115, 0.6652], ["La", 0.2179, 0.6894, 0.7342], ["Si", 0.9693, 0.0718, 0.8461], ["Si", 0.0009, 0.8282, 0.662], ["Si", 0.1218, 0.9916, 0.71], ["O", 0.4462, 0.644, 0.866], ["Si", 0.1743, 0.7531, 0.9418], ["O", 0.3777, 0.3633, 0.5583], ["O", 0.8976, 0.761, 0.7769], ["O", 0.6643, 0.6369, 0.9876], ["O", 0.9493, 0.1011, 0.8957], ["O", 0.5273, 0.5803, 0.5944], ["Si", 0.4503, 0.8139, 0.6847], ["O", 0.59, 0.807, 0.8863], ["O", 0.1527, 0.4384, 0.5826], ["O", 0.1194, 0.5684, 0.4605], ["O", 0.8238, 0.3639, 0.7835], ["O", 0.2977, 0.3806, 0.943], ["O", 0.4074, 0.2754, 0.7968], ["O", 0.6634, 0.1417, 0.9781], ["O", 0.9803, 0.2023, 0.9655], ["Si", 0.8455, 0.7622, 0.7298], ["O", 0.6747, 0.2944, 0.6933], ["O", 0.8366, 0.9488, 0.5679], ["O", 0.2852, 0.2428, 0.726], ["La", 0.4416, 0.6868, 0.5434], ["O", 0.7093, 0.9738, 0.8596], ["O", 0.7126, 0.5408, 0.6436], ["Si", 0.0333, 0.186, 0.921], ["O", 0.9289, 0.3849, 0.6978], ["O", 0.438, 0.3417, 0.8775], ["O", 0.7753, 0.874, 0.7198], ["O", 0.7732, 0.4804, 0.9508], ["O", 0.8495, 0.1099, 0.8238], ["O", 0.7739, 0.7733, 0.845], ["O", 0.0533, 0.5261, 0.8888], ["O", 0.8647, 0.9068, 0.9773], ["O", 0.0233, 0.9564, 0.6766], ["Si", 0.9379, 0.0113, 0.5423], ["O", 0.1779, 0.4972, 0.7567], ["Si", 0.3762, 0.1836, 0.7582], ["La", 0.2392, 0.958, 0.5235], ["O", 0.4113, 0.8803, 0.5498], ["Si", 0.533, 0.9345, 0.5352], ["O", 0.2735, 0.0071, 0.8679], ["O", 0.4657, 0.4185, 0.665], ["O", 0.6709, 0.4275, 0.8352], ["O", 0.0817, 0.2382, 0.6896], ["O", 0.432, 0.7094, 0.7187], ["Si", 0.3292, 0.403, 0.5143], ["La", 0.524, 0.2116, 0.54], ["O", 0.5941, 0.5938, 0.4817], ["O", 0.7148, 0.4729, 0.5694], ["O", 0.8382, 0.5742, 0.8136], ["O", 0.8746, 0.4035, 0.8628], ["La", 0.7824, 0.5048, 0.5061], ["O", 0.906, 0.0046, 0.493], ["O", 0.9675, 0.5775, 0.6033], ["Si", 0.348, 0.3204, 0.8389], ["Si", 0.1703, 0.6087, 0.5035], ["Si", 0.9694, 0.2889, 0.6662], ["O", 0.7173, 0.275, 0.5124], ["O", 0.1463, 0.6087, 0.8229], ["O", 0.7202, 0.7016, 0.5869]]}, "definitions": "The barrier for holes is the channel's valence edge less the insulator's, and that for electrons is the insulator's conduction edge less the channel's. By our own rule, the glass's valence edge passes over one filled level for every 20 anions, which in oxides usually puts it 0.2 to 0.7 eV under the highest, and with nitrogen can put it further. Its conduction edge passes over up to as many empty levels that are spread over fewer than ten atoms.", "run_times": ["r²SCAN and HSE06 on the channel's crystal in our DFT code (8 atoms): 279 s on 16 vCPUs (AMD EPYC).", "melt, quench and vibrations of the glass with PET-MAD, 6 runs (112 atoms): 1,949 to 2,708 s each on 4 vCPUs (AMD EPYC).", "r²SCAN relaxation of the glass in our DFT code, 6 runs (112 atoms): 209 to 543 s each on 16 vCPUs (AMD EPYC).", "levels of the glass in our DFT code, once with HSE06 and twice with dielectric-dependent PBE0, 6 runs (112 atoms): 307 to 638 s each on 16 vCPUs (AMD EPYC).", "melt and quench of the insulator on the channel with PET-MAD, 10 runs (240 atoms): 573 to 1,141 s each on 16 vCPUs (AMD EPYC, Intel Xeon).", "r²SCAN relaxation of the stack in our DFT code, 10 runs (240 atoms): 208 to 1,021 s each on 16 vCPUs (AMD EPYC, Intel Xeon)."]}